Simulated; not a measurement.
{"formula": "Rb2Ni3PdF12", "space_group": "R-3m", "property": "magnetic ground state among collinear orders", "method": {"name": "r²SCAN+U (U = 2.4 eV on Ni)", "program": "dft", "known_error": "On oxides and halides with a U in our tests, it told rightly whether a magnet has a net moment or is an antiferromagnet in 158 of 184, missed measured ordered moments by 0.3 μB on average, and gave an order to 10 of 11 that really have none. Its competing phases and elements may have used any of our builds. Put on one zero, their energies agreed within 0.13 meV per atom in nine of ten, but about one magnetic run in fifty ended in another state."}, "notes": ["The moments are spins alone, and a site's is that within a sphere whose radius is about 0.4 of its atom's shortest bond.", "A label such as F2 counts that element's sites, in the structure's order.", "In our tests on five chlorides and bromides, the gap in r²SCAN with a U was up to 1.5 eV too narrow. We have tested no fluoride, whose gap may be several eV too narrow."], "caution": "Some of these results are doubtful; see the notes after them.", "structure": {"cell": {"a": 7.21, "c": 18.139}, "sites": [["Rb", "6c", 0, 0, 0.394], ["Ni", "9d", 0.5, 0, 0.5], ["Pd", "3a", 0, 0, 0], ["F", "18h", 0.1302, 0.8698, 0.9432], ["F", "18h", 0.1333, 0.8667, 0.1916]], "relaxed_in": "r²SCAN+U (U = 2.4 eV on Ni)", "starting_structure": "a calculated one from the Alexandria database"}, "values": {"magnetic_order": "ferrimagnetic", "kind_of_order_is_decided_in_this_method": false, "net_moment_μB_per_formula_unit": 2.0, "magnetisation_T": 0.086, "site_moments_μB": {"Ni": [1.72, -1.72], "F2": [0.06, 0.0]}, "list_of_orders": [{"order": "the ground state's order (spins opposed in 2/3 of the Ni–Ni pairs at 3.60 Å, 2/3 at 6.24 Å and 2/3 at 6.39 Å)", "energy_meV_per_magnetic_atom": -7.3}, {"order": "spins opposed in 2/3 of the Ni–Ni pairs at 3.60 Å, 2/3 at 6.24 Å and 1/3 at 6.39 Å", "energy_meV_per_magnetic_atom": -7.1}, {"order": "spins opposed in 2/3 of the Ni–Ni pairs at 3.60 Å, 1/3 at 6.24 Å and 2/3 at 6.39 Å", "energy_meV_per_magnetic_atom": -6.9}, {"order": "spins opposed in 2/3 of the Ni–Ni pairs at 3.60 Å, 1/3 at 6.24 Å and 1/3 at 6.39 Å", "energy_meV_per_magnetic_atom": -6.8}, {"order": "parallel spins", "energy_meV_per_magnetic_atom": 0}]}, "ground_state": {"method": "r²SCAN+U", "program": "dft", "energy_above_hull_meV_per_atom": 56}, "notes_on_the_results": {"notes": ["By their coarse meshes of k-points, the list's energies can be several meV off.", "The magnetic order is undecided, since the lowest states are too close to rank with confidence. One of them has opposed spins and no net moment, and the values are for another. Spins are opposed in 2/3 of the Ni–Ni pairs at 3.60 Å.", "This is the lowest state found from eight collinear starts. The list's distances and energies, per Ni, are from rougher runs with fewer k-points, on the structure relaxed from parallel spins. With the full k-points, and relaxed only where that promised a gain, this state lies 7.3 meV per Ni below parallel spins. Relaxing this order promised next to no gain, so its structure is the one to which the parallel start relaxed. The list leaves out further states, from −3.6 up."]}}